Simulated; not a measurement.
{"formula": "MgSc5N6", "space_group": "C2/m", "property": "plasma frequency and Fermi velocity", "method": {"name": "r²SCAN", "program": "The DFT code and BoltzTraP2 26.3.1", "known_error": "In our tests on 28 metals, its plasma frequencies missed the measured ones by 13% in the median and were mostly too high, most of all in the magnets Fe and FeSn, at 1.7 and 2.6 times the measured."}, "notes": ["BoltzTraP2 interpolated the bands from 476 irreducible k-points. The sums over the Fermi surface are at 300 K, without spin–orbit coupling. The plasma frequency is Drude's, unscreened. All electrons are taken to have one mean free path λ, which isn't calculated. Correlations that make electrons heavier are left out."], "structure": {"cell": {"a": 5.495, "b": 9.514, "c": 5.492, "beta": 109.52}, "sites": [["Mg", "2a", 0, 0, 0], ["Sc", "2d", 0, 0.5, 0.5], ["Sc", "4g", 0, 0.3328, 0], ["Sc", "4h", 0, 0.1656, 0.5], ["N", "4i", 0.2546, 0, 0.7453], ["N", "8j", 0.2462, 0.3302, 0.7482]], "relaxed_in": "r²SCAN", "starting_structure": "a calculated one from the Alexandria database"}, "values": {"plasma_frequency_eV": 2.96, "rms_fermi_velocity_1e5_m_per_s": 3.83, "resistivity_times_mean_free_path_1e-16_ohm_m2": 22.5, "lowest_plasma_frequency_eV": 2.94, "highest_plasma_frequency_eV": 2.99, "resistivity_times_mean_free_path_along_best_axis_1e-16_ohm_m2": 22.0, "resistivity_times_mean_free_path_along_worst_axis_1e-16_ohm_m2": 22.8}, "ground_state": {"method": "r²SCAN", "program": "dft", "energy_above_hull_meV_per_atom": 83, "magnetic_order": "none"}, "notes_on_the_results": {"notes": ["The plasma frequency is 2.99 eV at 13° from the normal to the ab plane, 2.95 at 13° from a and 2.94 along b, with a root mean square of 2.96. On their own k-mesh, these sums have 0.26 states per eV and atom at the Fermi level.", "The resistivity times λ is 22.0 × 10⁻¹⁶ Ω m² at 7° from c, 22.7 along b and 22.8 at 7° from the normal to the bc plane, with a harmonic mean of 22.5.", "The remaining notes are on the crystal's structure and ground state.", "The ground state's Fermi level lies about 0.8 eV below a gap of about 0.9 eV, with 1 hole between them for every 12 atoms."]}, "run_times": {"this_property": ["r²SCAN single point with band energies, 3 runs (12 atoms, 288 k-points): from 10 s (bands at 165 k-points) to 15 s (bands at 476 k-points) on 16 vCPUs (AMD EPYC), summing to 37 s.", "BoltzTraP2, band interpolation and Boltzmann transport, 2 runs (12 atoms, 5 bands): 3 s (165 irreducible k-points) and 6 s (476 irreducible k-points) on 4 vCPUs.", "Together these used 10 vCPU-minutes."]}}